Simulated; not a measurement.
{"material": "P-6m2 WN(10-10) on Pnma IrGe(001)", "family": "joints between two conductors", "design": {"substrate": "IrGe", "film": "WN", "fit": 1}, "method": "One abrupt interface between two stoichiometric slabs in vacuum, at 0 K, with the film strained to the substrate. Indices are on the axes of each space group's standard setting. Each crystal was relaxed beforehand in r²SCAN+rVV10 in VASP. The learned potential PET-MAD ranked its faces and endings, and with D3 chose the arrangement, and but for magnetic metals and some other magnets set the film's thinning and inner displacements and each slab's far face, which DFT holds as they are. r²SCAN+rVV10 in our DFT code (PAW, 480 eV, dipole correction) relaxed up to 6 Å on each side of the interface, and the same atoms of each slab alone, for up to three pairs of endings. The values are those of the pair with the highest work of separation less the cost of its two cuts, which is the potential's less what the bare slabs gain in DFT.", "check_against_measurements": {"summary": "The works were compared with published values for 30 pairs. The 6 pairs of solid elements, whose values rest on estimated surface energies, were 0.27 J/m² off (root mean square), but the 24 of a metal on a carbide, nitride or boride, mostly measured as liquid drops and then raised by 28% (the median by which the solid metals' calculated surface energies exceed their liquids' measured surface tensions), were 1.3 J/m² too high on average, and their differences hardly beat predicting none (1.15 against 1.26 J/m²). The work functions of 41 faces, nearly all of elements, were 0.31 eV off, and 0.11 eV too low on average. Works between other compounds, and the distance, are unchecked. About a fifth of the library was added after this comparison: most of its magnets, ordered alloys and semimetals, every crystal of over 24 atoms, and those with Pr, Nd or a noble gas.", "properties": {"work of separation": {"bar": "missed, with an error in a change of 1.18 J/m², against a bar of 0.45 and 1.44 for predicting no change", "least_change_taken_as_resolved": "1.45 J/m²"}, "contact potential": {"bar": "missed, with an error in a change of 0.41 eV, against a bar of 0.30 and 0.82 for predicting no change", "least_change_taken_as_resolved": "0.45 eV"}}}, "warnings": ["Nothing tests how far the two crystals would react in time, or whether this interface could be grown. Other faces, endings or oxygen contents can give very different values."], "substrate": {"formula": "IrGe", "space_group": "Pnma", "lattice_lengths_A": [5.56, 3.551, 6.255], "face": "(001)", "cells_in_the_ending": 1, "outer_planes_before_relaxing": "Ge, Ir at 0.8 Å, Ir at 1.3 Å, Ge at 2.2 Å", "on_the_relaxed_bare_face": "each element's outermost atom lies at a depth of 0.0 Å for Ge and 0.8 Å for Ir", "bare_work_function_eV": 4.74}, "film": {"formula": "WN", "space_group": "P-6m2", "lattice_lengths_A": [2.845, 2.845, 2.888], "face": "(10-10)", "cells_in_the_ending": 1, "outer_planes_before_relaxing": "N, W at 0.8 Å, N at 2.5 Å", "on_the_relaxed_bare_face": "each element's outermost atom lies at a depth of 0.0 Å for N and 0.7 Å for W", "note": "The lattice lengths are the unstrained crystal's, and the bare levels the strained film's.", "bare_work_function_eV": 5.24}, "fit": "7 cells of WN(10-10) on 3 of IrGe(001), with [1-21-6] along [1-10], in 59.2 Å² and 118 atoms; the film is strained by +3.7% and −0.7% in the plane and −0.9% along its normal", "values": {"work_of_separation_J_per_m2": 1.49, "shortest_distance_across_A": 1.93, "contact_potential_eV": 0.5}, "standard_errors": {}, "definitions": {"work_of_separation_J_per_m2": "The energy to part the interface into two relaxed slabs, with the film still strained.", "shortest_distance_across_A": "The shortest distance between an atom of the substrate and one of the film.", "contact_potential_eV": "The film's work function less the substrate's, on the bare faces that join."}, "search": ["the learned potential PET-MAD, with D3's dispersion, relaxed 32 placings, and has a work of separation of 1.28 J/m² for this one", "IrGe ends, before relaxing and in one cell of its face, in Ge, Ir at 0.8 Å, Ir at 1.3 Å, Ge at 2.2 Å", "WN ends, before relaxing and in one cell of its face, in N, W at 0.8 Å, N at 2.5 Å"], "other_endings": [], "bonding": "shortest distance across 1.93 Å (N–Ge, the film's atom first); contacts within 1.17 times their covalent radii and 0.7 Å of both atoms' shortest: N–Ge 5.1 per nm² at 1.93–1.97 Å, N–Ir 5.1 per nm² at 2.13–2.18 Å", "structure": {"cell_A": [[3.551, 5.56, 0.0], [-7.102, 5.56, 0.0], [0.0, 0.0, 38.4]], "symbols": "Ge Ir Ir Ge Ge Ir Ir Ge Ge Ir Ir Ge Ge Ir Ir Ge Ge Ir Ir Ge Ge Ir Ir Ge Ge Ir Ir Ge Ge Ir Ir Ge Ge Ir Ir Ge Ge Ir Ir Ge Ge Ir Ir Ge Ge Ir Ir Ge W N W N W N W N W N W N W N W N W N W N W N W N W N W N W N W N W N W N W N W N W N W N W N W N W N W N W N W N W N W N W N W N W N W N W N", "substrate_atoms": 48, "positions_from_the_learned_potential_A": [[-2.66, 7.22, 7.61], [-0.89, 5.58, 8.31], [-0.89, 8.38, 8.75], [-2.66, 10.04, 9.57], [-0.89, 6.65, 10.55], [-2.66, 8.34, 11.36], [-6.21, 5.57, 11.87], [-4.44, 3.84, 12.71], [-2.66, 7.28, 13.68], [-0.92, 5.55, 14.57], [-0.86, 8.31, 15.03], [-2.65, 10.01, 15.85], [-0.84, 6.6, 16.89], [-2.69, 8.19, 17.43], [-6.13, 5.41, 18.34], [-4.34, 3.42, 18.61], [0.89, 1.66, 7.61], [-4.44, 5.58, 8.31], [-4.44, 8.38, 8.75], [0.89, 4.48, 9.57], [-4.44, 6.65, 10.55], [0.89, 2.78, 11.36], [0.89, 5.57, 11.87], [-4.44, 9.4, 12.71], [0.89, 1.72, 13.68], [-4.48, 5.55, 14.5], [-4.45, 8.32, 15.02], [0.9, 4.55, 15.84], [-4.61, 6.63, 16.81], [0.69, 2.8, 17.47], [0.99, 5.57, 18.31], [-4.48, 9.26, 18.59], [0.89, 7.22, 7.61], [2.66, 5.58, 8.31], [-0.89, 2.82, 8.75], [-2.66, 4.48, 9.57], [-0.89, 1.09, 10.55], [-2.66, 2.78, 11.36], [-2.66, 5.57, 11.87], [-0.89, 3.84, 12.71], [0.89, 7.28, 13.68], [2.7, 5.54, 14.51], [-0.88, 2.77, 14.96], [-2.72, 4.55, 15.86], [-0.76, 0.94, 16.8], [-2.41, 2.72, 17.42], [-3.02, 5.54, 18.41], [-0.99, 4.19, 18.64], [-2.03, 2.25, 30.79], [-1.52, 4.24, 30.12], [-2.79, 3.44, 28.47], [-2.28, 5.43, 27.63], [-2.03, 2.24, 26.01], [-1.53, 4.23, 25.2], [-2.78, 3.43, 23.55], [-2.3, 5.42, 22.78], [-1.98, 2.21, 21.16], [-1.41, 4.19, 20.55], [-3.55, 4.63, 30.79], [-3.04, 6.62, 30.12], [-4.31, 5.83, 28.47], [-3.81, 7.81, 27.63], [-3.56, 4.63, 26.01], [-3.05, 6.61, 25.2], [-4.32, 5.82, 23.56], [-3.81, 7.78, 22.79], [-3.55, 4.65, 21.13], [-3.07, 6.54, 20.36], [-1.02, 6.22, 30.79], [-0.51, 8.21, 30.12], [-1.77, 7.42, 28.47], [-4.82, 3.84, 27.63], [-1.02, 6.22, 26.01], [-0.51, 8.2, 25.2], [-1.78, 7.41, 23.55], [-4.79, 3.85, 22.79], [-1.02, 6.24, 21.15], [-0.55, 8.23, 20.44], [-5.07, 7.01, 30.79], [-4.57, 9.0, 30.12], [1.27, 2.65, 28.47], [1.77, 4.63, 27.63], [-5.08, 7.01, 26.01], [-4.57, 9.0, 25.2], [1.28, 2.64, 23.58], [1.82, 4.66, 22.8], [-5.1, 6.96, 21.13], [-4.55, 8.95, 20.5], [-2.54, 8.6, 30.79], [-5.58, 5.03, 30.12], [-3.29, 9.8, 28.47], [-6.34, 6.22, 27.63], [-2.54, 8.6, 26.01], [-5.59, 5.02, 25.2], [-3.29, 9.78, 23.55], [-6.35, 6.21, 22.81], [-2.54, 8.55, 21.19], [-5.67, 5.02, 20.45], [0.51, 3.84, 30.79], [1.01, 5.82, 30.12], [-0.25, 5.03, 28.47], [0.25, 7.02, 27.63], [0.5, 3.83, 26.01], [1.01, 5.82, 25.2], [-0.24, 5.04, 23.57], [0.26, 7.03, 22.78], [0.54, 3.81, 21.25], [1.0, 5.85, 20.44], [3.04, 5.43, 30.79], [-0.0, 1.85, 30.12], [-1.26, 1.06, 28.47], [-0.76, 3.04, 27.63], [3.04, 5.42, 26.01], [-0.01, 1.85, 25.2], [-1.27, 1.07, 23.57], [-0.72, 3.06, 22.85], [3.03, 5.46, 21.13], [-0.0, 1.89, 20.52]], "relaxed_positions_A": [[-2.66, 7.22, 7.61], [-0.89, 5.58, 8.31], [-0.89, 8.38, 8.75], [-2.66, 10.04, 9.57], [-0.89, 6.65, 10.55], [-2.66, 8.34, 11.36], [-6.21, 5.57, 11.87], [-4.44, 3.84, 12.71], [-2.66, 7.28, 13.68], [-0.92, 5.57, 14.54], [-0.87, 8.33, 15.02], [-2.64, 10.03, 15.78], [-0.89, 6.63, 16.86], [-2.69, 8.28, 17.44], [-6.09, 5.51, 18.44], [-4.3, 3.37, 18.62], [0.89, 1.66, 7.61], [-4.44, 5.58, 8.31], [-4.44, 8.38, 8.75], [0.89, 4.48, 9.57], [-4.44, 6.65, 10.55], [0.89, 2.78, 11.36], [0.89, 5.57, 11.87], [-4.44, 9.4, 12.71], [0.89, 1.72, 13.68], [-4.43, 5.56, 14.5], [-4.45, 8.33, 15.03], [0.88, 4.54, 15.83], [-4.56, 6.64, 16.81], [0.68, 2.82, 17.53], [0.95, 5.65, 18.28], [-4.48, 9.32, 18.6], [0.89, 7.22, 7.61], [2.66, 5.58, 8.31], [-0.89, 2.82, 8.75], [-2.66, 4.48, 9.57], [-0.89, 1.09, 10.55], [-2.66, 2.78, 11.36], [-2.66, 5.57, 11.87], [-0.89, 3.84, 12.71], [0.89, 7.28, 13.68], [2.67, 5.55, 14.51], [-0.87, 2.76, 14.96], [-2.69, 4.51, 15.83], [-0.73, 0.94, 16.81], [-2.34, 2.72, 17.45], [-3.05, 5.58, 18.48], [-1.01, 4.24, 18.67], [-2.11, 2.2, 30.85], [-1.6, 4.18, 30.17], [-2.87, 3.39, 28.52], [-2.36, 5.37, 27.68], [-2.11, 2.19, 26.07], [-1.61, 4.18, 25.25], [-2.92, 3.35, 23.65], [-2.49, 5.3, 22.87], [-1.99, 2.2, 21.2], [-1.44, 4.17, 20.57], [-3.63, 4.58, 30.85], [-3.12, 6.57, 30.17], [-4.39, 5.77, 28.52], [-3.89, 7.76, 27.68], [-3.64, 4.57, 26.07], [-3.13, 6.56, 25.25], [-4.39, 5.79, 23.63], [-3.95, 7.71, 22.82], [-3.56, 4.64, 21.17], [-3.09, 6.54, 20.41], [-1.1, 6.17, 30.85], [-0.59, 8.15, 30.17], [-1.85, 7.36, 28.52], [-4.9, 3.79, 27.68], [-1.1, 6.16, 26.07], [-0.59, 8.15, 25.25], [-1.88, 7.35, 23.54], [-4.81, 3.84, 22.81], [-0.99, 6.22, 21.21], [-0.56, 8.22, 20.45], [-5.15, 6.96, 30.85], [-4.65, 8.95, 30.17], [1.19, 2.6, 28.52], [1.69, 4.58, 27.68], [-5.16, 6.96, 26.07], [-4.65, 8.94, 25.25], [1.17, 2.7, 23.6], [1.96, 4.65, 22.8], [-5.17, 6.94, 21.13], [-4.59, 8.96, 20.5], [-2.62, 8.55, 30.85], [-5.66, 4.98, 30.17], [-3.37, 9.75, 28.52], [-6.42, 6.17, 27.68], [-2.62, 8.55, 26.07], [-5.67, 4.97, 25.25], [-3.26, 9.71, 23.56], [-6.36, 6.22, 22.83], [-2.58, 8.52, 21.26], [-5.66, 4.98, 20.46], [0.43, 3.78, 30.85], [0.93, 5.77, 30.17], [-0.33, 4.98, 28.52], [0.17, 6.96, 27.68], [0.42, 3.78, 26.07], [0.93, 5.76, 25.25], [-0.47, 4.96, 23.6], [0.2, 6.96, 22.84], [0.53, 3.82, 21.33], [1.02, 5.81, 20.46], [2.96, 5.37, 30.85], [-0.08, 1.8, 30.17], [-1.34, 1.01, 28.52], [-0.84, 2.99, 27.68], [2.96, 5.37, 26.07], [-0.09, 1.79, 25.25], [-1.37, 0.99, 23.67], [-0.98, 2.93, 22.92], [3.05, 5.44, 21.15], [-0.08, 1.88, 20.54]], "largest_force_eV_per_A": 0.063}, "run_times": ["structure search with the learned potential PET-MAD and D3 (118 atoms): 158 s on 16 vCPUs (AMD EPYC).", "r²SCAN+rVV10 relaxation of a slab in our DFT code, 3 runs (48 to 118 atoms): 72 to 1,281 s each on 16 vCPUs (AMD EPYC).", "r²SCAN+rVV10 single point of a slab in our DFT code, 3 runs (48 to 118 atoms): 63 to 270 s each on 16 vCPUs (AMD EPYC, Intel Xeon)."]}